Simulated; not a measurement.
{"formula": "BaRh4O8", "space_group": "R-3m", "property": "Bader charges", "method": {"name": "r²SCAN, with Bader's analysis of the density", "program": "our DFT code", "known_error": "In our tests on over 100 crystals, our DFT code's and VASP's mean charges of an element differed by 0.01 e in the median, and by about 0.3 e at most, in perchlorates, where our DFT code's match a calculation with all the electrons."}, "notes": ["Sites are numbered by element in the order of the structure's list, and are given only where an element's atoms differ by 0.05 e or more.", "A Bader charge is not an oxidation state: in a salt it's usually smaller, and in an alloy it also counts how the atoms share the space.", "Our own script averages the atoms' charges, and gives any maximum of the density on a bond between two like atoms of a non-metal or metalloid to those atoms.", "Electrons between the atoms, as in an electride, count as an atom's unless the density has a maximum there.", "The remaining notes are on the crystal's structure and ground state.", "Without a U, r²SCAN can turn an insulating oxide or halide with moments into a metal.", "r²SCAN can give a metal moments that are too large, or that the real one lacks, and can choose the wrong order."], "caution": "The crystal's structure or ground state is in some doubt; see the notes after the results.", "structure": {"cell": {"a": 6.131, "c": 18.284}, "sites": [["Ba", "3a", 0, 0, 0], ["Rh", "3b", 0, 0, 0.5], ["Rh", "9d", 0.5, 0, 0.5], ["O", "6c", 0, 0, 0.2169], ["O", "18h", 0.1658, 0.8342, 0.5542]], "relaxed_in": "r²SCAN", "starting_structure": "a calculated one from the Alexandria database"}, "values": {"mean_charges_e": {"Ba": 1.69, "Rh": 1.47, "O": -0.95}, "charges_of_unlike_sites_e": {"Rh1": 1.52, "Rh2": 1.45, "O1": -0.89, "O2": -0.97}, "mean_basin_volumes_Å3": {"Ba": 27.0, "Rh": 11.9, "O": 13.1}}, "ground_state": {"method": "r²SCAN", "program": "our DFT code", "energy_above_hull_meV_per_atom": 61, "magnetic_order": "ferrimagnetic", "kind_of_order_is_decided_in_this_method": false}, "notes_on_the_results": {"notes": ["The basins leave out 9% of the cell, where the density is under 0.001 electrons per bohr³.", "The remaining notes are on the crystal's structure and ground state.", "The magnetic order is undecided, since the lowest states are too close to rank with confidence."]}, "run_times": {"this_property": ["Our DFT code, r²SCAN single point with Bader charges (13 atoms, 8×8×8 k-mesh, spin-polarised): 73 s on 16 vCPUs (AMD EPYC)."]}}